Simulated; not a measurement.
{"formula": "Hg0.633Ru0.367S", "space_group": "F-43m", "property": "random alloy", "of": {"alloy": "Hg1-xRuxS", "x": 0.367}, "method": {"name": "r²SCAN+rVV10 on a special quasirandom cell of 60 atoms, at 0 K and without the entropy of mixing", "program": "The DFT code, and icet 4.0 for the arrangement", "known_error": "We have no test on such alloys, and in our tests on eight alloys of two metals, the mixing energy missed the measured or fitted one by 17 meV per atom on average, and by 48 in Cu–Au."}, "notes": ["The distances are means over each shared site's 4 nearest atoms in the structure that is given, and leave out any bond that the cell has formed since.", "The formation energy is relative to solid Hg, hcp Ru and orthorhombic S₈."], "caution": "Some of these results are doubtful; see the notes after them.", "values": {"mixing_energy_meV_per_atom": 101.5, "interaction_parameter_eV_per_shared_site": 0.874, "formation_energy_eV_per_atom": -0.112, "net_spin_moment_μB_per_atom": 0.0, "density_g_per_cm3": 7.51, "volume_Å3_per_atom": 21.69, "volume_above_vegards_law_percent": -2.3, "mean_lengths_of_the_given_structures_bonds_Å": {"Hg–S": 2.64, "Ru–S": 2.27}}, "structure": {"cell": {"a": 5.58}, "sites": [[{"Hg": 0.633, "Ru": 0.367}, "4a", 0, 0, 0], ["S", "4c", 0.25, 0.25, 0.25]], "relaxed_in": "r²SCAN+rVV10", "starting_structure": "one between the relaxed HgS and RuS, both begun in the structure of HgS, which is a measured one from the Crystallography Open Database"}, "ground_state": {"method": "r²SCAN+rVV10", "program": "dft", "energy_above_hull_meV_per_atom": 360}, "notes_on_the_results": {"notes": ["Those differ slightly, which adds to the error of any difference between the runs, and can by itself fail a check.", "The cell didn't keep the structure that is given, since its atoms moved up to 1.6 Å from their sites, so its values are those of a distorted form.", "By a learned potential, RuS would distort in this structure and gain 105 meV per atom. Its energy and volume leave that out, while the alloy's cell was free to distort, so the mixing energy may be too low, and the departure from Vegard's law may be the distortion's.", "Among measured and predicted phases the hull is of RuS2 (Pa-3), HgS (P3_221) and Hg, and lies 259 meV per atom below the end members in this structure, from which the mixing energy is taken.", "The mixing energy takes the end members on the cell's own k-points, and would be 101.5 meV per atom with them on their usual meshes. In our tests on small cells of metals, the k-points left errors of up to 4 meV per atom in the mixing energy.", "Neither end member was found to have moments, and the cell was started with parallel spins on Ru. Another cell, which was started without spin, gave a mixing energy of 101.5 meV per atom, at x = 0.367. No other start was tried, so a lower state may exist.", "The cell ended with next to no moment.", "The structure is the supercell's average, in HgS's symmetry, and the atoms lie up to 1.62 Å from its sites. A learned potential took the relaxation's first steps, and DFT finished it."]}, "run_times": {"this_property": ["r²SCAN+rVV10 single point, 4 runs (2 atoms): from 3 s (6×6×6 k-mesh, spin-polarised) to 6 s (1,024 k-points, spin-polarised, light settings) on 4 vCPUs (AMD EPYC), summing to 18 s.", "r²SCAN+rVV10 relaxation, 2 runs (2 atoms, 4 steps): 6 s (16×16×16 k-mesh) and 7 s (12×12×12 k-mesh) on 4 vCPUs (AMD EPYC).", "r²SCAN+rVV10 single point with band energies, 3 runs (2 atoms, 1,024 k-points): from 5 s (bands at 145 k-points) to 5 s (bands at 2 k-points) on 4 vCPUs (AMD EPYC), summing to 15 s.", "r²SCAN+rVV10 single point with density of states (2 atoms, 14×14×14 k-mesh): 4 s on 4 vCPUs (AMD EPYC).", "r²SCAN+rVV10+SOC single point with density of states (2 atoms, 14×14×14 k-mesh): 7 s on 16 vCPUs (AMD EPYC).", "r²SCAN+rVV10+SOC single point with band energies, 2 runs (2 atoms, 14×14×14 k-mesh): 7 s (with a search for the band edges over many further k-points) and 8 s (bands at 7 k-points) on 4 vCPUs (AMD EPYC).", "The learned potential PET-MAD, first guess at the structure, which DFT may not use (2 atoms): 12 s on 4 vCPUs (Intel Xeon).", "r²SCAN+rVV10 single point, 9 runs: from 4 s (2 atoms, 12×12×12 k-mesh, light settings) to 24 s (2 atoms, 2,880 k-points) on 4 vCPUs (AMD EPYC), summing to 87 s.", "r²SCAN+rVV10 single point, 2 runs (60 atoms, 96 k-points): 3.3 to 3.5 min each on 16 vCPUs (AMD EPYC).", "r²SCAN+rVV10 relaxation, 5 runs (2 atoms, spin-polarised): from 6 s (1,024 k-points, 2 steps) to 17 s (14×14×14 k-mesh, 4 steps) on 4 vCPUs (AMD EPYC), summing to 59 s.", "r²SCAN+rVV10 relaxation, 5 runs: from 5 s (2 atoms, 18×18×18 k-mesh, spin-polarised, 4 steps) to 4.2 min (60 atoms, 36 k-points, spin-polarised, 2 steps) on 16 vCPUs (AMD EPYC), summing to 11 min.", "r²SCAN+rVV10 single point (2 atoms, 5×5×5 k-mesh, spin-polarised): 11 s on 4 vCPUs (AMD EPYC).", "r²SCAN+rVV10 single point with band energies (2 atoms, 11×11×11 k-mesh, bands at 199 k-points): 7 s on 4 vCPUs (AMD EPYC).", "The learned potential PET-OMat, relaxations of the shaken end members, with the choice of their supercell (60 atoms): 36 s on 4 vCPUs (Intel Xeon).", "icet and the learned potential PET-OMat, search for a special quasirandom structure, and its relaxation to start DFT from (60 atoms): 88 s on 4 vCPUs (Intel Xeon).", "r²SCAN+rVV10 relaxation, unconverged, 7 runs (60 atoms, 36 k-points): from 4.6 min (6 steps) to 10 min (spin-polarised, 6 steps) on 16 vCPUs (AMD EPYC), summing to 56 min.", "Together these used 20 vCPU-hours.", "Of these, the runs added for a random alloy's supercell (methods run: r²SCAN+rVV10, a learned potential) used 20 vCPU-hours.", "A calculation may also rest on runs that weren't added for it.", "Its runs, timed or not, include those on its pure end members."]}}